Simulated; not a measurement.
{"formula": "Pd2TeO6", "space_group": "P4_2/mnm", "property": "optical response and colour of a metal", "method": {"name": "r²SCAN", "program": "dft", "known_error": "In our tests on 21 metals, its reflectance near 633 nm missed the measured one by 4 percentage points in the median, but by 19 to 28 in copper, TiN and AuAl₂, and in an earlier test by 38 in VN."}, "notes": ["The spectrum is that of independent particles, without local fields or spin–orbit coupling. The free electrons' damping isn't calculated, but taken as 0.1 eV. The transitions between bands are smeared by 0.1 eV, and their lifetimes, which would smooth peaks and dips, are left out.", "A reflectance is a flat surface's at normal incidence, and the colour is that of its mirror reflection in daylight. They and ε are means over polarisations. The film is free-standing and has that mean ε, and the sunlight is AM1.5G. The sphere is far smaller than the wavelength, and a value for a range is a mean over photon energy. The dip is the lowest clear local minimum from 390 to 750 nm, and its place is only rough."], "caution": "Some of these results are doubtful; see the notes after them.", "structure": {"cell": {"a": 4.662, "c": 9.498}, "sites": [["Pd", "4e", 0, 0, 0.332], ["Te", "2a", 0, 0, 0], ["O", "4f", 0.3022, 0.3022, 0], ["O", "8j", 0.3085, 0.3085, 0.3375]], "relaxed_in": "r²SCAN", "starting_structure": "a calculated one from the Alexandria database"}, "values": {"unscreened_plasma_energy_of_free_electrons_eV": null, "polarisation_of_plasmon_and_onset": "none, as they are those of the mean ε", "lowest_plasmon_eV": null, "interband_onset_eV": null, "reflectance_percent": {"450 nm": 27, "550 nm": 23, "633 nm": 37, "650 nm": 43}, "permittivity_at_633_nm": {"ε1": -1.3, "ε2": 4.3}, "dip_in_reflectance": {"wavelength_nm": 540, "reflectance_percent": 22}, "interband_ε2": {"0.5 eV": 62, "0.75 eV": 32, "1 eV": 27, "1.25 eV": 19, "1.5 eV": 12, "2 eV": 4.1, "3 eV": 5.6, "5 eV": 5.2}, "plasmonic_quality_−ε1/ε2_at_633_nm": 0.31, "colour_CIELAB": {"L*": 58, "a*": 11, "b*": -2, "C*": 11}, "sunlight_absorbed_by_an_opaque_piece_percent": 55, "daylight_through_a_10_nm_film_percent": 64, "width_of_hyperbolic_range_eV": 0.0, "absorption_of_a_small_sphere_in_water_um2_per_um3": {"400 to 700 nm": 24, "700 to 1350 nm": 10}, "mean_interband_ε2_from_800_to_2500_nm": 28}, "ground_state": {"method": "r²SCAN", "program": "dft", "energy_above_hull_meV_per_atom": 8, "magnetic_order": "none"}, "notes_on_the_results": {"notes": ["In this method it is a semimetal, whose few free carriers depend on how the Fermi level is smeared. Their plasma energy comes out about 1.2 eV (1.3 across c and 1.1 along c), which is too rough to count as a value, and the plasmon gets none either.", "Up to 8 eV, the mean ε₂ of the transitions between bands has local peaks of 7.0 at 3.2 eV and 6.5 at 4.2 eV. It is already over 1 at 0.3 eV, the lowest energy that is looked at, so no onset is given.", "At 633 nm, by axis, ε is −2.3 + 4.6i across c and 0.50 + 3.7i along c. Depending on the polarisation, it reflects 44% across c and 24% along c, a contrast of 20 points.", "Between 0.5 and 5 eV, a small sphere of it in water absorbs with its most prominent peak at 1.93 eV, where its cross-section for each volume is 37 μm² per μm³ and ε is −2.9 + 4.9i for the polarisation that absorbs most. By 5 eV that cross-section has risen further, to 58. The sphere's plasmon needs ε₁ near −3.5 and a small ε₂.", "From 5.44 eV to 6.89 eV, ε₁ is negative for one polarisation and positive for another, and that is the widest of several such stretches. But to count as hyperbolic it has to be larger in size than ε₂ in both, and no such range is 0.05 eV wide. Within that stretch it comes nearest at 6.60 eV, where ε is 0.65 + 2.7i across c and −0.78 + 2.9i along c.", "The remaining notes are on the crystal's structure and ground state.", "The ground state's bands, in r²SCAN, touch or overlap only slightly, and that functional can close a real gap."]}, "run_times": {"this_property": ["r²SCAN single point with independent-particle optics (18 atoms, 294 k-points, 147-point k-mesh for the optics, 178 bands, k·p interpolation between the k-points): 77 s on 4 vCPUs (AMD EPYC)."]}}